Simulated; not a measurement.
{"formula": "Na2CuPS4", "space_group": "I-4", "property": "effective masses", "method": {"name": "r²SCAN without spin–orbit coupling or phonons, as the bare bands' conductivity masses, averaged over each edge's carriers at 300 K", "program": "The DFT code and BoltzTraP2 26.3.1", "known_error": "We have no test on bands as narrow as its holes', whose masses depend strongly on the functional, and whose real carriers often hop as small polarons, while in our tests the electrons' masses of 12 semiconductors were 8% off HSE06's."}, "notes": ["A carrier's mass is the harmonic mean over directions.", "The distance to the next band is the least at one k-point, among the states within 0.1 eV of the edge.", "Coordinates of k are in the reciprocal axes of the conventional cell.", "The remaining notes are on the crystal's structure and ground state.", "r²SCAN puts Cu's and Ag's filled d levels too high, so such a compound's gap is typically 0.6 to 1.1 eV too narrow, and can close."], "caution": "Some of these results are doubtful; see the notes after them.", "structure": {"cell": {"a": 6.404, "c": 8.164}, "sites": [["Na", "2a", 0, 0, 0], ["Na", "2c", 0, 0.5, 0.25], ["Cu", "2b", 0, 0, 0.5], ["P", "2d", 0, 0.5, 0.75], ["S", "8g", 0.1626, 0.2834, 0.613]], "relaxed_in": "r²SCAN", "starting_structure": "a calculated one from the Alexandria database"}, "values": {"electron_mass_mₑ": 2.2, "electron_masses_by_direction_mₑ": {"in the ab plane": 3.7, "along c": 1.2}, "electron_density_of_states_mass_mₑ": 4.5, "effective_density_of_conduction_states_at_300_K_per_cm3": 2.4e+20, "conduction_bottom_at": "near k = (0.19, 0.05, 1)", "distance_to_the_next_conduction_band_eV": 0.39, "hole_mass_mₑ": 3.7, "hole_masses_by_direction_mₑ": {"in the ab plane": 4.3, "along c": 3.0}, "hole_density_of_states_mass_mₑ": 8.7, "effective_density_of_valence_states_at_300_K_per_cm3": 6.4e+20, "valence_top_at": "zone-boundary point k = (0.5, 0, 0.5)", "distance_to_the_next_valence_band_eV": 0.39}, "ground_state": {"method": "r²SCAN", "program": "dft", "energy_above_hull_meV_per_atom": 24, "magnetic_order": "none"}, "notes_on_the_results": {"notes": ["HSE06 puts the conduction bottom at Γ, so the electrons' masses may differ from these."]}, "run_times": {"this_property": ["r²SCAN single point with band energies, 2 runs (8 atoms, 4×4×4 k-mesh): 7 s (bands at 1 k-point) and 14 s (bands at 52 k-points) on 4 vCPUs (Intel Xeon).", "r²SCAN single point with band energies, 4 runs (8 atoms, 4×4×4 k-mesh): from 10 s (bands at 290 k-points) to 19 s (bands at 320 k-points) on 16 vCPUs (Intel Xeon), summing to 53 s.", "BoltzTraP2, band interpolation and Boltzmann transport (8 atoms, 4 bands, 567 irreducible k-points): 10 s on 4 vCPUs (Intel Xeon).", "Together these used 16 vCPU-minutes."]}}